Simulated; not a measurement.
{"formula": "Rb3SmY2S6", "space_group": "C2/m", "property": "orbital make-up of the electronic states", "method": {"name": "r²SCAN+rVV10, with Löwdin's projections of the states", "program": "our DFT code", "known_error": "In our tests on 61 crystals, our DFT code and VASP agreed within 0.05 eV on a centre and 1 point on a share nine times in ten, but another choice of orbitals often changes a share by 10 to 60% of itself, and typically moves a centre by 0.1 eV, or by 0.3 for an early metal's d and 0.7 for a metal's p."}, "notes": ["Our DFT code projects the states on free atoms' orbitals, made orthogonal by Löwdin's method, and our own script averages over energy, so counts and shares are approximate.", "A shell's centre is the mean energy of the middle 80% of its filled states, over all its element's atoms, and its marks are the means around their 10% and 90% points. Its count includes its share of the bonds, so a formally empty shell has one too.", "Energies are from the valence-band top, and states are counted down to −17 eV. A shell may have gaps between its marks, so its centre is a mean and needn't be a level. Weight in a distant band can pull a mark far out, and the centre too.", "The shares of the highest filled and the lowest empty state are means over any states that are degenerate with them. Those within 0.3 eV can differ, since a flatter band nearby can outweigh that state.", "The rest of the states lies in shells that aren't named, such as most elements' outer s, or in no orbital, as between the atoms. Most metals' empty p shells aren't projected on, so their neighbours' counts and shares take in part of that weight.", "The d shells of Sm and Y are wide enough to take in part of the neighbours' states, so their weight in the filled states can be too high.", "These states are calculated without spin–orbit coupling, which would split Rb 4p.", "The remaining notes are on the crystal's structure and ground state.", "Sm is calculated as trivalent, with its 4f electrons held in the core, so their moment and levels are left out. Its PAW file is pslibrary's, regenerated with an added f projector that was set by agreement with VASP.", "Sm's empty 4f level may really lie below the conduction band, and narrow the gap.", "The gap in r²SCAN+rVV10 is usually too narrow, unless a real 4f level lies inside it."], "values": {"filled_shells": {"Rb 4p": {"electrons_per_atom": 6.0, "centre_eV": -10.07, "lower_mark_eV": -10.7, "upper_mark_eV": -9.8}, "Sm 5d": {"electrons_per_atom": 1.8, "centre_eV": null, "lower_mark_eV": null, "upper_mark_eV": -1.1}, "Y 4d": {"electrons_per_atom": 1.7, "centre_eV": null, "lower_mark_eV": null, "upper_mark_eV": -1.0}, "S 3p": {"electrons_per_atom": 4.9, "centre_eV": -1.36, "lower_mark_eV": -2.4, "upper_mark_eV": -0.5}}, "shares_within_0.3_eV_of_the_valence_band_top_percent": {"S 3p": 95, "Y 4d": 1, "Sm 5d": 1, "the rest": 3}, "shares_within_0.3_eV_of_the_conduction_band_bottom_percent": {"Y 4d": 45, "Sm 5d": 27, "S 3p": 8, "the rest": 21}, "shares_of_the_highest_filled_state_percent": {"S 3p": 98, "the rest": 1}, "shares_of_the_lowest_empty_state_percent": {"Y 4d": 45, "Sm 5d": 27, "S 3p": 6, "the rest": 22}}, "structure": {"cell": {"a": 7.058, "b": 12.225, "c": 7.969, "beta": 107.18}, "sites": [["Rb", "2a", 0, 0, 0], ["Rb", "4g", 0, 0.3342, 0], ["Sm", "2d", 0, 0.5, 0.5], ["Y", "4h", 0, 0.1667, 0.5], ["S", "4i", 0.2268, 0, 0.6951], ["S", "8j", 0.2342, 0.3309, 0.6953]], "relaxed_in": "r²SCAN+rVV10", "starting_structure": "a calculated one from the Alexandria database"}, "ground_state": {"method": "r²SCAN+rVV10", "program": "our DFT code", "energy_above_hull_meV_per_atom": 1, "magnetic_order_without_4f_moments": "none"}, "notes_on_the_results": {"notes": ["Part of Sm 5d lies far down, among the s bands, which pull its lower mark down to −11.0 eV, and can pull its centre too, which comes out at −2.69 eV, so neither is given as a value.", "Part of Y 4d lies far down, among the s bands, which pull its lower mark down to −11.0 eV, and can pull its centre too, which comes out at −2.69 eV, so neither is given as a value.", "The highest energy at which Rb 4p holds most of the states is −9.52 eV, and the next band begins 6.50 eV above that."]}, "run_times": {"this_property": ["Our DFT code, r²SCAN+rVV10 single point with density of states (12 atoms, 100 k-points, 800-point k-mesh for the density of states): 61 s on 16 vCPUs (Intel Xeon)."]}}